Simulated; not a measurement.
{"material": "amorphous Ge₂₅Sb₂₀Si₇Te₄₈", "nominal_atomic_percent": {"Ge": 25.0, "Sb": 20.0, "Si": 7.0, "Te": 48.0}, "how_its_cells_were_made": "A learned potential (a NEP) cooled 6 melts of about 100 atoms (starting temperature 1200 K) at 0.7 K/ps, under 0.3 GPa, and another, PET-MAD, annealed them. VASP, in r²SCAN+rVV10 without spin, then relaxed each glass's atoms and volume at 0 K. The melts were cooled under a load, which was chosen to bring six trial glasses near their measured densities. So fast a quench leaves more disorder than a real glass has, and the composition may really crystallise or unmix.", "cell": "Number 6 of 6. One cell's values scatter about the glass's.", "atoms_in_the_cell": {"Ge": 25, "Sb": 20, "Si": 7, "Te": 48}, "structure": {"method": "A learned potential's quench, last relaxed in r²SCAN+rVV10 by our DFT code.", "cubic_cell_side_angstrom": 14.852, "positions_angstrom": {"Ge": [[14.0, 9.02, 12.47], [11.5, 4.54, 3.78], [4.81, 14.6, 9.03], [5.76, 10.85, 9.49], [5.5, 3.77, 2.25], [12.05, 1.67, 8.93], [6.12, 14.49, 5.45], [1.07, 11.24, 0.39], [10.4, 8.14, 3.66], [7.26, 1.58, 12.0], [10.09, 2.99, 0.47], [10.81, 4.13, 6.08], [5.13, 6.95, 12.3], [3.81, 12.38, 9.51], [14.05, 2.04, 14.84], [14.5, 13.94, 2.67], [4.13, 13.71, 13.5], [0.65, 13.9, 11.97], [11.82, 1.22, 0.68], [1.73, 2.26, 3.03], [10.36, 5.13, 1.72], [0.45, 6.23, 9.72], [4.25, 8.76, 3.35], [4.01, 5.22, 3.58], [8.64, 6.85, 2.42]], "Sb": [[12.44, 12.39, 14.6], [6.41, 6.13, 10.09], [3.94, 13.06, 4.85], [4.73, 2.0, 10.51], [11.49, 14.74, 13.19], [0.0, 4.5, 11.73], [5.2, 2.19, 5.61], [4.38, 4.35, 12.73], [6.02, 7.39, 0.02], [2.81, 8.13, 12.9], [12.34, 10.35, 6.06], [12.69, 6.2, 0.75], [2.09, 2.64, 9.39], [4.06, 13.1, 1.87], [6.96, 13.05, 1.51], [14.85, 4.26, 1.44], [1.87, 5.48, 13.67], [12.37, 13.08, 9.06], [6.51, 4.54, 14.71], [8.95, 9.54, 11.65]], "Si": [[7.78, 5.68, 4.39], [8.2, 1.14, 8.24], [6.84, 14.11, 7.73], [9.31, 10.0, 0.68], [12.68, 4.57, 7.57], [3.6, 9.86, 6.69], [12.75, 5.44, 13.12]], "Te": [[13.69, 1.37, 12.2], [13.87, 6.79, 7.53], [9.31, 0.74, 10.46], [2.86, 11.87, 11.9], [14.14, 2.58, 7.34], [0.23, 11.44, 2.94], [5.54, 6.58, 5.23], [10.9, 3.72, 12.93], [7.62, 3.21, 3.76], [9.65, 9.72, 5.6], [11.34, 4.19, 9.62], [8.73, 7.68, 9.58], [6.42, 13.78, 12.15], [2.73, 0.99, 12.46], [12.07, 7.44, 11.66], [4.87, 8.61, 8.5], [3.08, 6.81, 1.73], [8.87, 7.9, 14.04], [0.91, 0.21, 4.62], [8.14, 1.34, 14.56], [0.77, 14.85, 0.49], [3.08, 0.82, 7.23], [7.95, 11.95, 8.48], [7.92, 4.35, 11.66], [6.6, 3.08, 8.12], [5.56, 10.82, 5.41], [8.12, 14.12, 3.83], [10.2, 1.52, 6.6], [13.37, 11.48, 12.0], [2.2, 8.5, 5.15], [1.15, 8.65, 10.63], [12.64, 6.85, 4.33], [4.33, 1.46, 2.59], [8.98, 5.83, 6.62], [2.04, 11.5, 7.77], [2.83, 5.33, 8.99], [0.2, 14.07, 9.27], [0.06, 8.72, 0.01], [2.09, 4.15, 4.94], [13.37, 2.83, 3.39], [11.84, 14.18, 2.5], [6.21, 10.17, 11.99], [3.63, 10.43, 0.99], [7.31, 10.3, 2.16], [9.67, 12.01, 14.05], [12.48, 10.25, 8.91], [11.5, 9.73, 1.85], [12.19, 13.15, 6.22]]}}, "density": {"method": "The volume that VASP's r²SCAN+rVV10 gave after the learned potential's quench.", "known_error": "It was about 4% under the measured density in 32 chalcogenide glasses and films.", "g_per_cm3": 5.36}, "thermal_conductivity": {"method": "Calculated by the harmonic theory of Allen and Feldman, in r²SCAN+rVV10 without spin, by our plane-wave PAW DFT code. That relaxed the cell's atoms again at its volume, to 0.003 eV/Å, and found its force constants by perturbation theory, at 300 eV and Γ. They were interpolated to 4×4×4 wavevectors. The long-ranged forces of the Born charges are left out in this cell, where the filled and empty levels at that k-point, which may be a defect's, lie within 0.5 eV, and the levels there are smeared by 0.05 eV. A mode's diffusivity sums its couplings to the others by the heat flux, and we gave that sum's delta function a Gaussian's standard deviation of 0.32 meV, which is four spacings of the lower half of the modes. The modes have Bose–Einstein statistics, and the structure is frozen at every temperature. Anharmonicity, the long free paths of sound waves, any electrons' heat and a film's interfaces are left out.", "known_error": "It usually reads low, and it failed its check on changes. For about 35 chalcogenide glasses and films at room temperature, it gave a median of about 0.75 of the measured value, and 0.6 to 1.15 for eight in ten. Most bulk selenides read about 0.7, as did Ge₂Sb₂Te₅, the best-measured film, while one laboratory's films and two Te-rich glasses mostly read high. It followed the changes among bulk Ge–Ga–Se glasses, but among like tellurides it did worse than assuming none. Other temperatures are unchecked, and many such glasses soften or crystallise below 600 K.", "at_300_k_w_per_m_k": 0.13, "along_x_y_and_z_at_300_k_w_per_m_k": [0.118, 0.141, 0.132], "by_temperature_w_per_m_k": {"100 K": 0.123, "150 K": 0.127, "200 K": 0.129, "250 K": 0.13, "300 K": 0.13, "400 K": 0.131, "500 K": 0.131, "600 K": 0.131}}, "run_times": ["r²SCAN+rVV10 relaxation, perturbation theory and Allen–Feldman sums in our DFT code (100 atoms): 1,510 s on 16 vCPUs (AMD EPYC)."]}